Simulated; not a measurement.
{"formula": "Sc3SiSe", "space_group": "P2_1/m", "property": "relaxed structure and formation energy", "method": {"name": "r²SCAN", "program": "dft", "known_error": "On compounds other than oxides and halides in our tests, it missed measured formation enthalpies by 0.06 eV per atom and volumes by 1.6% on average. Its competing phases and elements may have used any of our builds. Put on one zero, their energies agreed within 0.13 meV per atom in nine of ten, but about one magnetic run in fifty ended in another state."}, "notes": ["A learned potential took the relaxation's first steps, and DFT finished it. No distortion of lower symmetry was looked for, except any that an order of spins or orbitals brings, so the crystal may be unstable against one.", "The hull is built from a list of measured and predicted phases of these elements, in the same method. Most of those were relaxed by a learned potential and then loosely by DFT, which in a few left the potential's cell as it was.", "In our tests the cohesive energies of 22 transition metals missed by 0.4 eV per atom on average, and a compound carries its elements' errors in proportion.", "The states at the Fermi level are averaged over about 0.1 eV.", "A label such as Sc1 counts that element's sites, in the structure's order.", "The formation energy is relative to hcp Sc (ferromagnetic in r²SCAN, unlike the real metal; the moments lower that metal by about 40 meV per Sc atom), diamond Si and trigonal Se.", "Our list of phases has no other structure of this formula, so none was compared."], "caution": "Some of these results are doubtful; see the notes after them.", "values": {"formation_energy_eV_per_atom": -1.064, "energy_above_hull_meV_per_atom": 102, "cohesive_energy_eV_per_atom": 4.92, "band_gap_eV": 0.0, "states_at_fermi_level_per_eV_per_atom": 0.81, "unenhanced_sommerfeld_coefficient_mJ_per_K2_per_mol_of_atoms": 1.9, "density_g_per_cm3": 3.66, "volume_Å3_per_atom": 21.98, "magnetic_order": "ferromagnetic", "kind_of_order_is_decided_in_this_method": false, "net_moment_μB_per_formula_unit": 0.54, "dimensions_of_bonding": 3, "is_polar": false, "nearest_neighbours_Å": {"Sc–Se": 2.68, "Sc–Si": 2.76}, "neighbours": {"Sc1": "2 Se at 2.75 Å, 3 Si (2 at 2.76 and 1 at 2.88 Å) and 7 Sc at 3.28 to 3.51 Å", "Sc2": "3 Se (1 at 2.68 and 2 at 2.72 Å), 2 Si at 2.77 Å and 3 Sc (1 at 3.27 and 2 at 3.51 Å)", "Sc3": "1 Se at 2.69 Å, 3 Si (2 at 2.76 and 1 at 3.00 Å) and 6 Sc at 3.03 to 3.40 Å", "Si": "8 Sc at 2.76 to 3.00 Å", "Se": "6 Sc at 2.68 to 2.75 Å [SeSc₆ octahedron, angles 77 to 113°]"}, "shortest_distances_of_other_pairs_Å": {"Si–Si": 3.79}, "lowest_mixture_of_other_formulas": [{"formula": "Sc5Si3", "space_group": "P6_3/mcm", "share_of_atoms": 0.533, "formation_energy_eV_per_atom": -0.81, "structure_is_from": "the Materials Project"}, {"formula": "ScSe", "space_group": "P6_3/mmc", "share_of_atoms": 0.4, "formation_energy_eV_per_atom": -1.836, "structure_is_by_analogy": true}, {"formula": "Sc", "share_of_atoms": 0.067}], "energy_above_that_mixture_meV_per_atom": 102}, "structure": {"cell": {"a": 7.624, "b": 3.786, "c": 7.644, "beta": 95.09}, "sites": [["Sc", "2e", 0.1085, 0.25, 0.371], ["Sc", "2e", 0.6176, 0.25, 0.3311], ["Sc", "2e", 0.8444, 0.25, 0.9878], ["Si", "2e", 0.1364, 0.25, 0.7488], ["Se", "2e", 0.6397, 0.25, 0.6826]], "relaxed_in": "r²SCAN", "before_relaxation": {"source": "a calculated one from the Alexandria database", "space_group": "P2_1/m", "cell": {"a": 7.599, "b": 3.787, "c": 7.65, "beta": 94.77}, "sites": [["Sc", "2e", 0.1101, 0.25, 0.3737], ["Sc", "2e", 0.6168, 0.25, 0.3297], ["Sc", "2e", 0.8416, 0.25, 0.9873], ["Si", "2e", 0.1323, 0.25, 0.7501], ["Se", "2e", 0.6391, 0.25, 0.6819]]}}, "notes_on_the_results": {"notes": ["Through its 2 Se, Sc1 shares an edge with 1 Sc, and corners with 8 Sc (Sc–Se–Sc 77 to 169°). Through its 3 Se, Sc2 shares edges with 3 Sc, and corners with 9 Sc (Sc–Se–Sc 80 to 169°). Through its 1 Se, Sc3 shares corners with 5 Sc (Sc–Se–Sc 77 to 148°). That count leaves out Si.", "The ScSe in the mixture lies 33 meV per atom below a measured form, which is in space group Fm-3m (COD 1537916).", "The magnetic order is undecided, since the lowest states are too close to rank with confidence. DFT often gives a metal weak moments that the real one lacks, so this one's may not be real."]}, "run_times": {"relaxation_and_ground_state": ["The learned potential PET-MAD, first guess at the structure, which DFT may not use (10 atoms): 20 s on 4 vCPUs (AMD EPYC).", "r²SCAN single point, 5 runs (10 atoms): from 13 s (48 k-points, spin-polarised) to 2.1 min (150 k-points, spin-polarised, light settings) on 4 vCPUs, summing to 4.2 min.", "r²SCAN single point, 6 runs (10 atoms, spin-polarised): from 12 s (150 k-points, light settings) to 48 s (400 k-points) on 16 vCPUs, summing to 2.0 min.", "r²SCAN relaxation, 2 runs (10 atoms, 180 k-points, 5 steps): 20 s and 68 s (spin-polarised) on 4 vCPUs (Intel Xeon).", "r²SCAN single point with band energies (10 atoms, 400 k-points, bands at 311 k-points, spin-polarised): 27 s on 16 vCPUs (AMD EPYC).", "Together these used 64 vCPU-minutes."]}}